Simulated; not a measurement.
{"formula": "La4PdSe3", "space_group": "P2/c", "property": "band gap", "method": {"name": "HSE06, without phonons or spin–orbit coupling", "program": "dft", "known_error": "In our tests HSE06 closed several narrow gaps, of up to 0.3 eV, and an optical one of 0.75 eV. A zero can also be false where the real crystal has a lower symmetry."}, "notes": ["The calculation keeps the crystal's symmetry, so it could miss a gap that needs orbitals or charges to order, or atoms to pair."], "structure": {"cell": {"a": 7.524, "b": 8.616, "c": 7.369, "beta": 109.08}, "sites": [["La", "4g", 0.2436, 0.1223, 0.0044], ["La", "4g", 0.2478, 0.3724, 0.4991], ["Pd", "2e", 0, 0.1245, 0.25], ["Se", "2e", 0, 0.6244, 0.25], ["Se", "2f", 0.5, 0.3783, 0.25], ["Se", "2f", 0.5, 0.873, 0.25]], "relaxed_in": "r²SCAN+rVV10", "starting_structure": "a calculated one from the Alexandria database"}, "values": {"band_gap_eV": 0.0}, "ground_state": {"method": "r²SCAN+rVV10", "program": "dft", "energy_above_hull_meV_per_atom": 45, "band_gap_eV": 0.0, "magnetic_order": "none"}, "run_times": {"this_property": ["HSE06 single point with band energies (16 atoms, 40 k-points, bands at 14 k-points): 92 s on 32 vCPUs (Intel Xeon).", "HSE06 single point (16 atoms, 40 k-points): 63 s on 32 vCPUs (Intel Xeon).", "Together these used 83 vCPU-minutes."]}}